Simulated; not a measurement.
{"formula": "Cs3CaHg2F9", "space_group": "P-3m1", "property": "effective masses", "method": {"name": "r²SCAN without spin–orbit coupling or phonons, as the bare bands' conductivity masses, averaged over each edge's carriers at 300 K", "program": "The DFT code and BoltzTraP2 26.3.1", "known_error": "In our tests against HSE06 with spin–orbit coupling, r²SCAN's mean masses were 8% off for the electrons of 12 semiconductors and 13% off for the holes of nine, which were mostly too light."}, "notes": ["A carrier's mass is the harmonic mean over directions.", "The distance to the next band is the least at one k-point, among the states within 0.1 eV of the edge.", "Spin–orbit coupling on its heavy atoms can change the masses markedly.", "The remaining notes are on the crystal's structure and ground state.", "The gap of a halide in r²SCAN is typically 25 to 35% too narrow, by our tests.", "With spin–orbit coupling a gap in r²SCAN is usually too narrow, so it needn't be nearer the real one than the gap without."], "structure": {"cell": {"a": 6.449, "c": 7.905}, "sites": [["Cs", "1a", 0, 0, 0], ["Cs", "2d", "1/3", "2/3", 0.3274], ["Ca", "1b", 0, 0, 0.5], ["Hg", "2d", "1/3", "2/3", 0.8278], ["F", "3e", 0.5, 0, 0], ["F", "6i", 0.1638, 0.8362, 0.6632]], "relaxed_in": "r²SCAN", "starting_structure": "a calculated one from the Alexandria database"}, "values": {"electron_mass_mₑ": 0.56, "electron_masses_by_direction_mₑ": {"in the ab plane": 0.49, "along c": 0.75}, "electron_density_of_states_mass_mₑ": 0.55, "effective_density_of_conduction_states_at_300_K_per_cm3": 1e+19, "conduction_bottom_at": "Γ", "distance_to_the_next_conduction_band_eV": 2.28, "hole_mass_mₑ": 3.0, "hole_masses_by_direction_mₑ": {"in the ab plane": 2.8, "along c": 3.5}, "hole_density_of_states_mass_mₑ": 12, "effective_density_of_valence_states_at_300_K_per_cm3": 1.1e+21, "valence_top_at": "L", "distance_to_the_next_valence_band_eV": 0.0}, "ground_state": {"method": "r²SCAN", "program": "dft", "energy_above_hull_meV_per_atom": 0, "magnetic_order": "none"}, "notes_on_the_results": {"notes": ["The valence band comes within 0.02 eV of its top at Γ too."]}, "run_times": {"this_property": ["r²SCAN single point with band energies (15 atoms, 36 k-points, bands at 31 k-points): 27 s on 4 vCPUs (Intel Xeon).", "r²SCAN single point with band energies, 4 runs (15 atoms, 36 k-points): from 28 s (bands at 203 k-points) to 57 s (bands at 247 k-points) on 16 vCPUs (Intel Xeon), summing to 2.7 min.", "BoltzTraP2, band interpolation and Boltzmann transport (15 atoms, 3 bands, 449 irreducible k-points): 4 s on 4 vCPUs (AMD EPYC).", "Together these used 46 vCPU-minutes."]}}